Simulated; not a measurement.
{"material": "amorphous SiO₂/largely crystalline HfO₂ with an oxide layer of 75% Ra and 25% Ta", "family": "dipole layers between amorphous silica and largely crystalline hafnia", "design": {"dopant": "Ra", "codopant": "Ta", "share": 25}, "added_cations_1e14_per_cm2": {"Ra": 5.44, "Ta": 1.81}, "method": "Learned potentials made this structure. NEP89 quenched the two films, and PET-MAD relaxed them, and then, with every mass set to 25 u, melted the middle of the stack at 5000 K, held it at 3200 K for 4.5 ps, cooled it to 1400 K in 9 ps and then to 100 K, and relaxed it. r²SCAN at 500 eV (PAW, Γ point, dipole correction) then relaxed it for up to 12 steps, towards 0.12 eV/Å. Atoms tagged 0 stayed where the potentials put them, and those tagged 2 moved as one body. The undoped stacks' and crystalline oxides' values were calculated beforehand in the DFT code, with the same PAW files. A threshold shift is the vacuum step of a blank, which is the same stack with a layer of HfO₂, less this stack's.", "check_against_measurements": "This method missed its check: for six elements, differences between mean shifts were 0.32 V off, where 0.25 was allowed and predicting no change gives 0.44. That supports a large change's direction, and not its size. The other quantities are unchecked. No measured shift was compared for Ra.", "limits": "There is no silicon channel, gate metal or fixed charge, and the layer was put at the interface by hand. The potentials have no explicit long-range electrostatics. PET-MAD's energies favour large dipoles more than r²SCAN's do, so it probably exaggerates differences between layers. The slab's free faces can set its gap. The melt's height is fixed by an assumed volume for each oxide, which the added thickness mostly repeats.", "note": "This is one small glass. Its step scatters from glass to glass by 0.6 to 1.2 V, depending on the layer, so only the mean of many is a prediction. A state's shares are as the DFT code divides it among the atoms, and another division would give other shares.", "zero_of_the_shifts": "The blank only adds HfO₂ to HfO₂, which should shift nothing, yet its vacuum step lies 0.26 ± 0.05 V from that of the stack with no layer, for an unknown cause. So the zero of these shifts is unsure by about that much, and those from the blank were mostly more negative than the measured ones.", "threshold_shift_of_all_cells_V": {"mean": -0.951, "standard_error": 0.089, "cells": 128, "mean_from_the_stack_with_no_layer": -0.686}, "r2SCAN": {"vacuum_step_hafnia_less_silica_eV": 0.281, "slab_gap_eV": 3.576, "highest_filled_state_shares": {"O": 0.93, "Si": 0.0, "Hf": 0.03, "Ra": 0.04, "Ta": 0.0}, "lowest_empty_state_shares": {"O": 0.64, "Si": 0.18, "Hf": 0.01, "Ra": 0.16, "Ta": 0.01}, "threshold_shift_V": -0.828, "largest_force_left_eV_per_angstrom": 0.095, "dopants": {"Ra": {"effective_coordination_number": 5.58, "oxygen_bond_angstrom": 2.762, "share_of_its_oxygens_on_Si": 0.24, "share_of_its_oxygens_on_Hf": 0.57}, "Ta": {"effective_coordination_number": 4.26, "oxygen_bond_angstrom": 1.874, "share_of_its_oxygens_on_Si": 0.11, "share_of_its_oxygens_on_Hf": 0.44}}, "Si_O_Si_bridges": 46, "oxygens_on_one_Si": 4, "O_O_bonds": 0}, "structure_from_the_learned_potentials": {"cell_angstrom": [10.5, 10.5, 30.0], "elements": "O O Si Si O O O O O Si O O O Si Si Si O O Si O Si O O Si O Si O Si O O O O O O O Si Si O Si O Si Si Si O O O Si Si O Si O O O O Si O O Si O O O O O O Si O O O O O Si O Hf O O O O Hf Hf Hf O O O O O Hf O Hf O Hf O O O O Hf Hf O O Hf O O O Hf Hf Hf O O O O Hf O O Hf O O Hf Hf O O O O O O O O Hf O Hf O O O O Hf O O O Hf Hf O Hf O O Hf O O Ra O Ra Ta Ra Ra O O Ra O O O O O O O Ra Ta", "tags": "0101110001010011111010110011101101100000001000010100000110111011010100112212122211112121211122221212111212221122211211221221111211121221222112121111111111111111111", "positions_angstrom": [[4.548, 9.423, 6.336], [9.807, 3.442, 9.445], [1.286, 8.733, 8.946], [0.361, 2.253, 9.882], [4.104, 1.908, 13.516], [3.753, 1.596, 10.951], [8.358, 1.677, 8.507], [8.595, 7.397, 7.8], [8.01, 4.345, 7.612], [4.198, 6.444, 10.336], [7.079, 8.586, 5.847], [10.164, 1.033, 10.746], [4.397, 6.359, 8.723], [4.321, 5.8, 7.227], [5.205, 8.47, 12.323], [3.776, 0.787, 12.348], [9.105, 9.01, 9.854], [7.816, 4.514, 11.562], [9.107, 5.608, 11.511], [0.946, 1.65, 8.489], [9.385, 7.535, 9.182], [2.76, 8.645, 8.258], [5.941, 1.132, 9.734], [4.117, 3.542, 13.44], [8.089, 6.135, 5.621], [7.242, 4.876, 6.267], [6.843, 8.447, 12.095], [4.661, 2.131, 9.727], [4.846, 10.087, 12.429], [6.336, 0.711, 5.365], [4.272, 7.924, 11.037], [2.776, 5.644, 10.733], [6.229, 2.314, 7.404], [4.814, 7.718, 13.692], [2.693, 4.147, 12.769], [0.662, 1.818, 6.878], [0.393, 9.435, 6.271], [3.767, 2.085, 8.339], [6.037, 2.273, 5.806], [2.039, 2.406, 6.302], [8.977, 3.139, 8.076], [6.831, 1.205, 8.405], [10.078, 9.887, 10.855], [0.237, 0.528, 5.972], [6.647, 10.227, 7.784], [4.456, 2.57, 5.666], [3.451, 2.866, 6.921], [8.295, 8.328, 12.873], [1.895, 8.942, 5.829], [1.752, 4.542, 11.43], [9.952, 2.892, 6.793], [6.951, 3.549, 5.295], [3.434, 4.455, 7.203], [9.718, 8.455, 5.678], [8.378, 7.651, 6.213], [5.444, 3.536, 10.089], [1.5, 3.128, 10.67], [3.227, 8.516, 6.684], [8.096, 8.503, 14.45], [0.209, 5.115, 11.757], [2.298, 0.268, 12.739], [3.613, 6.975, 6.356], [5.526, 3.87, 12.666], [5.564, 5.859, 11.013], [6.135, 9.835, 6.286], [8.88, 6.305, 10.09], [0.512, 7.299, 9.122], [9.465, 9.389, 12.297], [0.296, 9.447, 7.884], [5.799, 5.492, 6.661], [6.178, 4.405, 11.276], [1.118, 9.455, 10.401], [1.392, 0.165, 23.175], [5.227, 8.919, 22.696], [1.116, 7.274, 21.004], [0.024, 0.168, 24.648], [1.138, 5.419, 19.329], [9.229, 1.914, 24.276], [1.391, 7.165, 23.174], [9.229, 8.913, 24.278], [3.345, 10.107, 15.6], [8.817, 1.94, 18.983], [3.796, 0.183, 20.85], [6.339, 0.166, 20.978], [5.272, 7.168, 24.654], [7.48, 7.313, 19.148], [8.084, 0.164, 24.704], [4.985, 5.411, 20.532], [2.504, 1.915, 22.892], [10.139, 5.36, 20.656], [1.035, 1.809, 19.089], [6.26, 1.931, 19.051], [0.024, 7.168, 24.649], [8.084, 3.665, 24.703], [3.976, 8.913, 24.279], [6.64, 7.165, 23.18], [10.002, 5.181, 15.743], [10.476, 5.42, 22.691], [2.334, 0.153, 19.463], [7.752, 1.915, 22.892], [3.542, 1.884, 18.907], [1.103, 0.136, 21.061], [7.543, 3.645, 19.164], [1.391, 3.665, 23.175], [4.95, 8.928, 20.578], [8.083, 7.164, 24.705], [5.272, 0.167, 24.653], [7.753, 5.416, 22.891], [6.486, 5.451, 19.118], [4.97, 1.917, 20.615], [7.754, 8.914, 22.892], [5.272, 3.667, 24.654], [3.976, 5.414, 24.28], [9.277, 5.069, 18.527], [1.097, 3.587, 21.026], [3.977, 1.914, 24.281], [7.617, 0.196, 19.215], [6.327, 7.242, 20.978], [10.477, 8.919, 22.692], [5.226, 5.42, 22.697], [1.016, 9.017, 19.025], [0.024, 3.666, 24.647], [2.831, 3.666, 24.703], [6.239, 8.972, 18.985], [9.081, 0.172, 20.76], [10.164, 1.91, 20.595], [6.335, 3.648, 20.972], [6.641, 0.164, 23.181], [3.827, 7.156, 20.751], [9.018, 3.706, 20.733], [9.06, 7.044, 20.513], [2.832, 0.164, 24.703], [2.365, 7.207, 19.338], [10.476, 1.92, 22.69], [2.505, 8.915, 22.888], [1.253, 8.39, 14.373], [9.228, 5.415, 24.277], [6.64, 3.665, 23.18], [5.225, 1.92, 22.696], [2.351, 3.618, 19.382], [3.825, 3.646, 20.79], [2.831, 7.164, 24.702], [10.176, 8.908, 20.559], [2.504, 5.415, 22.89], [8.822, 6.738, 12.662], [5.937, 9.131, 16.085], [8.805, 8.968, 18.97], [5.007, 2.3, 16.672], [0.358, 5.282, 17.378], [9.516, 2.124, 16.537], [9.86, 8.697, 16.478], [7.628, 0.253, 17.144], [7.256, 3.576, 17.099], [2.802, 6.397, 14.769], [4.281, 4.162, 14.896], [1.429, 6.85, 17.244], [0.499, 0.399, 15.364], [3.578, 5.372, 18.929], [1.506, 3.825, 17.326], [7.513, 7.253, 17.13], [3.516, 8.955, 18.968], [7.404, 5.524, 15.28], [1.893, 10.088, 14.495]]}, "structure_after_r2SCAN": {"cell_angstrom": [10.5, 10.5, 30.0], "elements": "O O Si Si O O O O O Si O O O Si Si Si O O Si O Si O O Si O Si O Si O O O O O O O Si Si O Si O Si Si Si O O O Si Si O Si O O O O Si O O Si O O O O O O Si O O O O O Si O Hf O O O O Hf Hf Hf O O O O O Hf O Hf O Hf O O O O Hf Hf O O Hf O O O Hf Hf Hf O O O O Hf O O Hf O O Hf Hf O O O O O O O O Hf O Hf O O O O Hf O O O Hf Hf O Hf O O Hf O O Ra O Ra Ta Ra Ra O O Ra O O O O O O O Ra Ta", "tags": "0101110001010011111010110011101101100000001000010100000110111011010100112212122211112121211122221212111212221122211211221221111211121221222112121111111111111111111", "positions_angstrom": [[4.548, 9.423, 6.336], [9.801, 3.443, 9.432], [1.286, 8.733, 8.946], [0.343, 2.248, 9.884], [3.976, 2.017, 13.466], [3.694, 1.585, 10.916], [8.358, 1.677, 8.507], [8.595, 7.397, 7.8], [8.01, 4.345, 7.612], [4.12, 6.461, 10.322], [7.079, 8.586, 5.847], [10.119, 1.03, 10.715], [4.397, 6.359, 8.723], [4.321, 5.8, 7.227], [5.041, 8.49, 12.29], [3.616, 0.844, 12.36], [9.086, 8.994, 9.819], [7.744, 4.53, 11.53], [9.02, 5.636, 11.486], [0.946, 1.65, 8.489], [9.382, 7.519, 9.183], [2.76, 8.645, 8.258], [5.935, 1.148, 9.727], [4.005, 3.652, 13.418], [8.089, 6.135, 5.621], [7.242, 4.876, 6.267], [6.668, 8.504, 11.943], [4.639, 2.129, 9.743], [4.64, 10.101, 12.455], [6.336, 0.711, 5.365], [4.136, 7.95, 10.976], [2.691, 5.642, 10.63], [6.229, 2.314, 7.404], [4.658, 7.685, 13.62], [2.591, 4.249, 12.734], [0.662, 1.818, 6.878], [0.393, 9.435, 6.271], [3.767, 2.085, 8.339], [6.037, 2.273, 5.806], [2.039, 2.406, 6.302], [8.977, 3.139, 8.076], [6.831, 1.205, 8.405], [10.023, 9.885, 10.845], [0.237, 0.528, 5.972], [6.647, 10.227, 7.784], [4.456, 2.57, 5.666], [3.451, 2.866, 6.921], [8.093, 8.374, 12.774], [1.895, 8.942, 5.829], [1.671, 4.584, 11.395], [9.952, 2.892, 6.793], [6.951, 3.549, 5.295], [3.434, 4.455, 7.203], [9.718, 8.455, 5.678], [8.378, 7.651, 6.213], [5.398, 3.548, 10.082], [1.451, 3.137, 10.679], [3.227, 8.516, 6.684], [7.8, 8.557, 14.316], [0.123, 5.143, 11.73], [2.105, 0.41, 12.716], [3.613, 6.975, 6.356], [5.436, 3.933, 12.659], [5.484, 5.887, 11.004], [6.135, 9.835, 6.286], [8.85, 6.267, 10.025], [0.512, 7.299, 9.122], [9.311, 9.431, 12.245], [0.296, 9.447, 7.884], [5.799, 5.492, 6.661], [6.104, 4.437, 11.276], [1.073, 9.454, 10.394], [0.755, 0.351, 23.051], [4.589, 9.105, 22.572], [0.512, 7.464, 20.892], [-0.614, 0.355, 24.524], [0.588, 5.598, 19.228], [8.592, 2.1, 24.151], [0.754, 7.351, 23.05], [8.592, 9.099, 24.154], [3.098, 10.49, 15.597], [8.255, 2.113, 18.856], [3.192, 0.367, 20.748], [5.731, 0.339, 20.853], [4.635, 7.354, 24.53], [6.907, 7.509, 19.034], [7.446, 0.35, 24.58], [4.412, 5.602, 20.408], [1.866, 2.101, 22.767], [9.552, 5.508, 20.52], [0.462, 1.997, 18.955], [5.692, 2.115, 18.953], [-0.613, 7.354, 24.524], [7.446, 3.851, 24.578], [3.339, 9.099, 24.155], [6.003, 7.351, 23.056], [9.554, 5.321, 15.598], [9.839, 5.607, 22.567], [1.755, 0.344, 19.36], [7.114, 2.101, 22.768], [2.977, 2.063, 18.818], [0.496, 0.325, 20.937], [6.976, 3.818, 19.006], [0.754, 3.851, 23.05], [4.36, 9.117, 20.444], [7.446, 7.35, 24.581], [4.635, 0.353, 24.529], [7.115, 5.602, 22.767], [5.936, 5.637, 19.031], [4.379, 2.108, 20.487], [7.117, 9.1, 22.768], [4.635, 3.853, 24.53], [3.338, 5.6, 24.156], [8.777, 5.135, 18.408], [0.497, 3.762, 20.896], [3.339, 2.1, 24.157], [7.038, 0.388, 19.074], [5.724, 7.438, 20.868], [9.84, 9.105, 22.568], [4.588, 5.606, 22.573], [0.43, 9.207, 18.91], [-0.614, 3.852, 24.522], [2.194, 3.852, 24.578], [5.646, 9.144, 18.837], [8.481, 0.36, 20.649], [9.567, 2.093, 20.454], [5.719, 3.83, 20.864], [6.004, 0.35, 23.057], [3.23, 7.348, 20.659], [8.412, 3.878, 20.64], [8.484, 7.199, 20.366], [2.194, 0.35, 24.579], [1.784, 7.394, 19.251], [9.839, 2.106, 22.565], [1.868, 9.101, 22.764], [1.109, 8.587, 14.507], [8.591, 5.601, 24.152], [6.003, 3.851, 23.056], [4.588, 2.106, 22.572], [1.788, 3.794, 19.258], [3.224, 3.845, 20.671], [2.193, 7.351, 24.577], [9.581, 9.098, 20.432], [1.866, 5.601, 22.766], [8.685, 6.811, 12.554], [5.521, 9.177, 15.941], [8.225, 9.159, 18.872], [4.539, 2.272, 16.598], [-0.168, 5.438, 17.268], [9.006, 2.333, 16.395], [9.388, 8.914, 16.434], [7.058, 0.45, 17.023], [6.761, 3.741, 16.998], [2.367, 6.393, 14.853], [4.122, 4.31, 14.85], [0.879, 7.025, 17.156], [0.224, 0.654, 15.317], [3.027, 5.591, 18.82], [1.041, 4.03, 17.179], [7.069, 7.365, 17.067], [2.927, 9.138, 18.862], [6.893, 5.648, 15.162], [1.634, 10.322, 14.518]]}, "run_times": ["melt and quench of 2 cells with the learned potential PET-MAD, 64 runs (163 atoms): 2,093 to 5,482 s each on 4 vCPUs (AMD EPYC, Intel Xeon).", "r²SCAN relaxation, 128 runs (163 atoms): 359 to 2,235 s each on 16 vCPUs (AMD EPYC, Intel Xeon).", "HSE06 single point, 4 runs (163 atoms): 521 to 1,198 s each on 16 vCPUs (AMD EPYC, Intel Xeon)."]}